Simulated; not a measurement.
{"property": "how strain changes a hop's barrier", "host": "α-Al2O3", "formula": "Al2O3", "defect": "an interstitial Co", "symbol": "Co_i", "method": "Plane-wave PAW DFT, in a supercell of 190 sites with one k-point away from Γ, Gaussian smearing of 0.01 eV and no symmetry, at 0 K and without vibrations, dispersion or spin–orbit coupling. The starts are the lowest form and the highest saddle of the lowest path for long-range travel that a search with elastic bands had found in r²SCAN, without strain and with an older build. r²SCAN relaxed the atoms to 0.005 eV/Å without strain, and to 0.01 at each strain of the series. The saddle, to twice those forces, came from a minimum-mode search that tested its curvature and order once but not its ends, and was mostly followed by relaxations across that mode and our own Newton steps along it. HSE06 and PBEsol each moved the atoms again, without strain. Each method has its own lattice and elastic constants, and its cutoff's middle is 570 eV in r²SCAN, 510 eV in HSE06 and 510 eV in PBEsol. Each relaxed cell was searched for lower electronic states, with an open shell's net spin held. A strained one starts from the unstrained structure and magnetic order, so another form may come lower under strain. Dipoles come from the stress less the perfect supercell's, averaged over the defect's own symmetry. Charged formation energies have Kumagai and Oba's correction, with r²SCAN's static permittivity and its slope in the strain. Their dipoles take the band edge's own slope, in place of the program's estimated offset. A barrier is a plain difference of energies.", "known_error": "This kind missed its check against measurements. The main methods missed five measured migration volumes, all small, by 93% of their mean size on average. Only one was in a host with a gap, germanium, where r²SCAN has the right sign but over twice the size. No saddle's anisotropy was checked. A migration volume can depend on the supercell's size, mostly in oxides and Ge. In r²SCAN a larger supercell changed 13 of 77 migration volumes by over 10% and 0.5 Å³, with a median of 19% among those. Ten of them were among the 32 in oxides, and two among the five in Ge.", "definitions": "Strain and stress are positive in tension. The conventional cell's a lies along x and its b in the plane of x and y, and tensors are listed as xx, yy, zz, yz, xz and xy. The elastic dipole is minus the formation energy's slope in the strain, with the atoms' chemical potentials fixed. The relaxation volume is that energy's slope in the pressure, where 1 Å³ is 6.24 meV/GPa. It's the crystal's change of volume at a fixed number of sites. An atom's listed neighbours are only its nearest, and may leave out bonds that are over about a tenth longer. A charged defect's values depend on where its electrons go, and have the Fermi level tied to the valence band's top unless they name the conduction band. Where a strain splits either edge, dipoles and slopes take its mean. The barrier is the saddle's energy over the lowest form's, which needn't lie beside it, and leaves out the defect's formation. The migration dipole is the saddle's less the mean over the lowest form's orientations, and a positive migration volume means that pressure raises the barrier. Under biaxial strain the crystal is a film on the named plane with a free face, and under uniaxial stress a bar along the named direction with free sides, both by linear elasticity. Slopes are for the printed orientation under each equivalent plane or direction. The series takes at each sign the one that lowers the energy most, as if the defect could turn, and does so for the form and the saddle separately, so it gives the easiest copy of this hop, which needn't be enough for long-range travel. The barrier's slopes hold only while a strain splits the lowest form's orientations by less than kT.", "notes": ["By the search, a change of spin on the way could lower the barrier.", "This charge needn't be the stable one at a given Fermi level.", "Without strain, one such path runs only along one line, or any equivalent one, and the search found none as low that spreads further.", "All the methods share a supercell and k-point that needn't have the host's symmetry. Where an unpaired electron has nearly equal orbitals to choose from, that can pick one or turn the dipole.", "In r²SCAN the program doubted the state or energy of the saddle (changed_orbitals).", "In r²SCAN the search for lower electronic states lowered the saddle by 1.36 eV, and the values are for that lower state."], "host_crystal": {"space_group": "R-3c", "a_b_c_Å": {"r²SCAN": [4.759, 4.759, 12.996], "HSE06": [4.753, 4.753, 12.98], "PBEsol": [4.774, 4.774, 13.014]}, "volume_per_atom_Å3": {"r²SCAN": 8.5, "HSE06": 8.46, "PBEsol": 8.56}, "bulk_modulus_GPa": {"r²SCAN": 255, "HSE06": 258, "PBEsol": 242}, "elastic_constants_in_r²SCAN_GPa": {"C11": 499, "C12": 162, "C13": 119, "C14": 22, "C24": -22, "C33": 503, "C44": 150, "C56": 22, "C66": 168}, "band_gap_eV": {"r²SCAN": 7.15, "HSE06": 8.17, "PBEsol": 6.04}, "gap_under_pressure_meV_per_GPa": {"r²SCAN": 49.6, "HSE06": 51.3, "PBEsol": 49.4}}, "lowest_form": {"charge": 3, "net_spin_μB": 0, "structure_in_r²SCAN": {"point_group_within_0.1_Å": "-3", "in_words": "One Co lies between the sites, with 6 O at 1.88 Å and 2 Al at 2.26 Å. The host's other largest moves are Al by 0.34 Å and Al by 0.34 Å.", "nearest_atoms_Å": ["Co 0.00 0.00 0.00", "O 1.56 0.04 1.05", "O -1.56 -0.04 -1.05", "O -0.75 -1.36 1.05", "O -0.81 1.33 1.05", "O 0.81 -1.33 -1.05", "O 0.75 1.36 -1.05", "Al 0.00 0.00 2.26", "Al 0.00 0.00 -2.26"]}, "Bader_charges_and_volumes_in_r²SCAN": "Co +1.31 e and 6.5 Å³; the perfect host's Al +2.60 e and 3.1 Å³; the perfect host's O -1.73 e and 12.1 Å³", "elastic_dipole_eV": {"r²SCAN": [6.6, 6.6, 46.3, 0.0, 0.0, 0.0], "HSE06": [5.9, 5.9, 46.0, 0.0, 0.0, 0.0], "PBEsol": [6.3, 6.3, 44.5, 0.0, 0.0, 0.0]}, "relaxation_volume_Å3": {"r²SCAN": 13.0, "HSE06": 12.6, "PBEsol": 13.2}, "relaxation_volume_with_the_Fermi_level_at_the_conduction_band_Å3": {"r²SCAN": 36.8, "HSE06": 37.2, "PBEsol": 37.0}}, "saddle": {"charge": 3, "net_spin_μB": 4, "structure_in_r²SCAN": {"point_group_within_0.04_Å": "1", "in_words": "One Co lies between the sites, with 3 O at 1.77 to 1.89 Å. One Al lies between the sites, with 6 O at 1.82 to 1.90 Å and 2 Al at 2.29 to 2.33 Å. A site of Al, which in the perfect crystal has 6 neighbours at a mean 1.91 Å, is empty, with 6 O at 1.98 to 2.16 Å from its middle. The host's other largest moves are Al by 0.40 Å and Al by 0.37 Å. The largest moments, in μB, are 2.99 on Co, 0.26 on O, 0.21 on O and 0.11 on O.", "nearest_atoms_Å": ["Al 0.00 -1.85 -0.56", "Co 0.00 0.97 0.85", "O -0.86 2.50 0.55", "O 1.78 0.73 0.60", "O 0.74 -0.60 -1.67", "O -0.86 -0.69 0.56", "O -1.53 -1.93 -1.60", "O 1.51 -1.83 0.52", "O 0.80 -3.19 -1.59", "O -0.72 -3.23 0.52", "O 0.77 2.15 -1.65", "O -1.52 0.86 -1.70", "Al 0.02 -1.87 -2.86", "Al 0.00 -1.93 1.76"]}, "Bader_charges_and_volumes_in_r²SCAN": "Co +1.66 e and 7.9 Å³; Al +2.58 e and 2.8 Å³", "elastic_dipole_eV": {"r²SCAN": [14.7, 15.8, 56.1, 1.2, 1.0, -0.8], "HSE06": [14.4, 15.8, 55.5, 1.2, 1.1, -1.0], "PBEsol": [13.6, 14.5, 54.1, 0.9, 0.9, -0.9]}, "relaxation_volume_Å3": {"r²SCAN": 18.7, "HSE06": 18.4, "PBEsol": 18.8}, "relaxation_volume_with_the_Fermi_level_at_the_conduction_band_Å3": {"r²SCAN": 42.5, "HSE06": 43.0, "PBEsol": 42.5}}, "hop": {"largest_moves_between_its_ends": "Co by (0.0, 0.0, -1.8) Å", "barrier_eV": {"r²SCAN": 2.93, "HSE06": 2.6, "PBEsol": 3.35}, "migration_dipole_eV": {"r²SCAN": [8.2, 9.3, 9.9, 1.2, 1.0, -0.8], "HSE06": [8.5, 9.9, 9.5, 1.2, 1.1, -1.0], "PBEsol": [7.4, 8.2, 9.7, 0.9, 0.9, -0.9]}, "migration_volume_Å3": {"r²SCAN": 5.7, "HSE06": 5.8, "PBEsol": 5.6}, "slopes_of_the_barrier": {"meV_per_%_of_biaxial_strain": {"(0 0 1)": {"r²SCAN": -128, "HSE06": -138, "PBEsol": -107}}, "meV_per_%_of_strain_under_uniaxial_stress": {"[1 0 0]": {"r²SCAN": -36, "HSE06": -37, "PBEsol": -31}, "[0 1 0]": {"r²SCAN": -61, "HSE06": -67, "PBEsol": -52}, "[1 1 0]": {"r²SCAN": -39, "HSE06": -41, "PBEsol": -30}}}, "classical_rates_with_an_assumed_prefactor_of_1e13_per_s": {"at_400_°C": {"log10_of_hops_per_s": {"r²SCAN": -8.9, "HSE06": -6.4, "PBEsol": -12.1}, "factor_at_1_GPa_of_pressure": {"r²SCAN": 0.54, "HSE06": 0.54, "PBEsol": 0.55}, "range_of_the_methods_in_decades": 5.6}, "at_1000_°C": {"log10_of_hops_per_s": {"r²SCAN": 1.4, "HSE06": 2.7, "PBEsol": -0.3}, "factor_at_1_GPa_of_pressure": {"r²SCAN": 0.72, "HSE06": 0.72, "PBEsol": 0.73}, "range_of_the_methods_in_decades": 3.0}}}, "agreement_of_the_methods": "Each of the defect's volumes and slopes has 3 methods. Of the 9 that aren't close to zero, they agree on every sign, and their range is a median 5% of the largest size.", "series_in_r²SCAN": {"hydrostatic_pressure": {"volume_change_%": [-1.5, 0.0, 1.5], "pressure_GPa": [3.96, 0.0, -3.71], "lowest_form": {"mean_distance_from_Co_to_its_6_nearest_O_Å": [1.874, 1.878, 1.883]}, "saddle": {"mean_distance_from_Co_to_its_3_nearest_O_Å": [1.823, 1.827, 1.832]}, "barrier_eV": [3.062, 2.926, 2.788]}, "biaxial_strain_on_(0 0 1)": {"strain_%": [-2.0, -1.0, 0.0, 1.0, 2.0], "stress_GPa": [-12.97, -6.27, 0.0, 5.85, 11.31], "volume_change_per_unit_strain": 1.53, "lowest_form": {"mean_distance_from_Co_to_its_6_nearest_O_Å": [1.865, 1.872, 1.878, 1.885, 1.892]}, "saddle": {"mean_distance_from_Co_to_its_3_nearest_O_Å": [1.8, 1.813, 1.827, 1.842, 1.857]}, "barrier_eV": [3.203, 3.059, 2.926, 2.802, 2.688]}, "uniaxial_stress_along_[1 0 0]_unless_another_is_named": {"strain_%": [-1.0, 0.0, 1.0], "stress_GPa": [-4.31, 0.0, 4.23], "volume_change_per_unit_strain": 0.54, "lowest_form": {"mean_distance_from_Co_to_its_6_nearest_O_Å": [1.876, 1.878, 1.881]}, "saddle": {"direction": ["[1 0 0]", null, "[0 1 0]"], "mean_distance_from_Co_to_its_3_nearest_O_Å": [1.826, 1.827, 1.835]}, "barrier_eV": [2.961, 2.926, 2.862]}}, "run_times": ["r²SCAN relaxation and search for lower states of the perfect supercell, in the DFT code (190 atoms): 118 s on 8 vCPUs (AMD EPYC).", "r²SCAN relaxation and search for lower states, in the DFT code (191 atoms): 521 s on 8 vCPUs (AMD EPYC).", "r²SCAN relaxations and searches for lower states under strain of the perfect supercell, in the DFT code, 4 runs (190 atoms): 194 to 291 s each on 8 vCPUs (AMD EPYC).", "r²SCAN relaxations and searches for lower states under strain, in the DFT code (191 atoms): 2,682 s on 8 vCPUs (AMD EPYC).", "r²SCAN saddle search and search for lower states, in the DFT code (191 atoms): 3,001 s on 8 vCPUs (AMD EPYC).", "r²SCAN saddle searches and searches for lower states under strain, in the DFT code (191 atoms): 4,677 s on 8 vCPUs (AMD EPYC 9755).", "HSE06 relaxation and search for lower states of the perfect supercell, in the DFT code (190 atoms): 35 s on one H200.", "HSE06 relaxation and search for lower states, in the DFT code (191 atoms): 39 s on one H100.", "HSE06 saddle search and search for lower states, in the DFT code (191 atoms): 50 s on one H100.", "PBEsol relaxation and search for lower states of the perfect supercell, in the DFT code (190 atoms): 55 s on 8 vCPUs (AMD EPYC).", "PBEsol relaxation and search for lower states, in the DFT code (191 atoms): 95 s on 8 vCPUs (AMD EPYC 9755).", "PBEsol saddle search and search for lower states, in the DFT code (191 atoms): 297 s on 8 vCPUs (AMD EPYC 9755)."]}